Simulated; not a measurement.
{"formula": "MgPdCuZn", "space_group": "F-43m", "property": "Bader charges", "method": {"name": "r²SCAN, with Bader's analysis of the density", "program": "our DFT code", "known_error": "In our tests on over 100 crystals, our DFT code's and VASP's mean charges of an element differed by 0.01 e in the median, and by about 0.3 e at most, in perchlorates, where our DFT code's match a calculation with all the electrons."}, "notes": ["A Bader charge is not an oxidation state: in a salt it's usually smaller, and in an alloy it also counts how the atoms share the space.", "Our own script averages the atoms' charges, and gives any maximum of the density on a bond between two like atoms of a non-metal or metalloid to those atoms.", "Electrons between the atoms, as in an electride, count as an atom's unless the density has a maximum there."], "structure": {"cell": {"a": 6.104}, "sites": [["Mg", "4a", 0, 0, 0], ["Pd", "4c", 0.25, 0.25, 0.25], ["Cu", "4d", 0.75, 0.75, 0.75], ["Zn", "4b", 0.5, 0.5, 0.5]], "relaxed_in": "r²SCAN", "starting_structure": "a calculated one from the Open Quantum Materials Database"}, "values": {"mean_charges_e": {"Mg": 1.59, "Pd": -1.21, "Cu": -0.49, "Zn": 0.11}, "mean_basin_volumes_Å3": {"Mg": 5.3, "Pd": 21.7, "Cu": 16.2, "Zn": 13.7}}, "ground_state": {"method": "r²SCAN", "program": "our DFT code", "energy_above_hull_meV_per_atom": 54, "magnetic_order": "none"}, "run_times": {"this_property": ["Our DFT code, r²SCAN single point with Bader charges (4 atoms, 16×16×16 k-mesh): 17 s on 4 vCPUs (AMD EPYC)."]}}